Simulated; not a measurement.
{"formula": "Ba2Ca3Al5Si5", "space_group": "P-6m2", "property": "plasma frequency and Fermi velocity", "method": {"name": "r²SCAN", "program": "The DFT code and BoltzTraP2 26.3.1", "known_error": "In our tests on 28 metals, its plasma frequencies missed the measured ones by 13% in the median and were mostly too high, most of all in the magnets Fe and FeSn, at 1.7 and 2.6 times the measured."}, "notes": ["BoltzTraP2 interpolated the bands from 384 irreducible k-points. The sums over the Fermi surface are at 300 K, without spin–orbit coupling. The plasma frequency is Drude's, unscreened. All electrons are taken to have one mean free path λ, which isn't calculated. Correlations that make electrons heavier are left out."], "structure": {"cell": {"a": 4.24, "c": 23.44}, "sites": [["Ba", "2g", 0, 0, 0.2018], ["Ca", "1a", 0, 0, 0], ["Ca", "2g", 0, 0, 0.4069], ["Al", "1d", "1/3", "2/3", 0.5], ["Al", "2h", "1/3", "2/3", 0.317], ["Al", "2i", "2/3", "1/3", 0.0823], ["Si", "1f", "2/3", "1/3", 0.5], ["Si", "2h", "1/3", "2/3", 0.098], ["Si", "2i", "2/3", "1/3", 0.3101]], "relaxed_in": "r²SCAN", "starting_structure": "a calculated one, made by putting other elements into a structure from the Materials Project or the Crystallography Open Database and relaxing it with the learned potential PET-OMat"}, "values": {"plasma_frequency_eV": 3.32, "rms_fermi_velocity_1e5_m_per_s": 5.18, "resistivity_times_mean_free_path_1e-16_ohm_m2": 24.6, "lowest_plasma_frequency_eV": 1.82, "highest_plasma_frequency_eV": 3.85, "resistivity_times_mean_free_path_along_best_axis_1e-16_ohm_m2": 18.7, "resistivity_times_mean_free_path_along_worst_axis_1e-16_ohm_m2": 66.8}, "ground_state": {"method": "r²SCAN", "program": "dft", "energy_above_hull_meV_per_atom": 0, "magnetic_order": "none"}, "notes_on_the_results": {"notes": ["The plasma frequency is 3.85 eV in the ab plane and 1.82 along c, with a root mean square of 3.32. On their own k-mesh, these sums have 0.38 states per eV and atom at the Fermi level.", "The resistivity times λ is 18.7 × 10⁻¹⁶ Ω m² in the ab plane and 66.8 along c, with a harmonic mean of 24.6."]}, "run_times": {"this_property": ["r²SCAN single point with band energies, 7 runs (15 atoms, 162 k-points): from 11 s (bands at 32 k-points) to 49 s (bands at 320 k-points) on 16 vCPUs (AMD EPYC), summing to 3.5 min.", "BoltzTraP2, band interpolation and Boltzmann transport, 4 runs (15 atoms, 6 bands): from 4 s (32 irreducible k-points) to 5 s (384 irreducible k-points) on 4 vCPUs (AMD EPYC), summing to 17 s.", "Together these used 56 vCPU-minutes."]}}